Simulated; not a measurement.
{"material": "amorphous C₄₂H₃₉Si₁₉ at 1.984 g/cm³", "nominal_atomic_percent": {"C": 42.0, "H": 39.0, "Si": 19.0}, "how_its_cells_were_made": "Learned potentials (NEPs) cooled 6 melts of about 138 atoms (starting temperature 3500 to 4000 K) at 7.7 to 8.8 K/ps, at the stated density. Of several coolings of each, the amorphous one of lowest energy was annealed by the learned potential PET-MAD. The amorphous ones were 6 from the NEP fitted to PBEsol. VASP, in r²SCAN+rVV10 without spin, then relaxed each glass's atoms at 0 K. Springs hindered gas molecules from forming while it was hot. The density is an input. So fast a quench leaves far more dangling bonds than a real film has, and the composition may really crystallise or unmix.", "remarks": ["Some of these results are doubtful; see the notes after them."], "cells": 6, "density": {"method": "It's an input.", "g_per_cm3": 1.98}, "pressure": {"method": "The static pressure at that density, in r²SCAN+rVV10 by our DFT code.", "known_error": "It was within 1.5 GPa of VASP's in 19 films. It depends on the quench, and isn't a prediction of a deposited film's stress.", "gpa": 0.9}, "thermal_conductivity": {"method": "Calculated by the harmonic theory of Allen and Feldman, in r²SCAN+rVV10 without spin, by our plane-wave PAW DFT code. That relaxed each cell's atoms again at its volume, to 0.003 eV/Å, and found its force constants by perturbation theory, at 500 eV and the k-point (¼, ¼, ¼). They were interpolated to 4×4×4 wavevectors, with the long-ranged forces of the Born charges. Those forces are left out in cells 1 and 2, where the filled and empty levels at that k-point, which may be a defect's, lie within 0.5 eV, and the levels there are smeared by 0.05 eV. A mode's diffusivity sums its couplings to the others by the heat flux, and we gave that sum's delta function a Gaussian's standard deviation of 1.9 meV, which is four spacings of the lower half of the modes. The modes have Bose–Einstein statistics, and the structure is frozen at every temperature. Anharmonicity, the long free paths of sound waves, any electrons' heat and a film's interfaces are left out.", "known_error": "It failed its check, and can read far too low. For 17 films of silicon nitride, silicon and carbon at room temperature, it gave a median 0.7 of the measured value, and 0.4 to 1.0 for eight in ten. It told them apart no better than one constant does. Hydrogenated silicon came out at a third of the measured value, and a bulk diamond-like carbon at under a tenth. Three carbon films read 0.8 to 1.5 at room temperature, and 0.4 to 0.9 at 100 K.", "numerical_tests": "In tests on ten networks' cells, more k-points moved the value at 300 K by 1% or less, and the Born charges' forces by up to 3%. Twice the atoms raised silicon's by 11%. VASP's force constants, with our own sum, agreed within about 1% in one cell.", "cautions": ["Some of these results are doubtful; see the notes after them."], "at_300_k_w_per_m_k": 0.671, "its_standard_error_over_the_cells": 0.02, "by_cell_at_300_k_w_per_m_k": {"1": 0.662, "2": 0.608, "3": 0.696, "4": 0.717, "5": 0.662, "6": 0.679}, "thermal_diffusivity_at_300_k_mm2_per_s": 0.368, "by_temperature_w_per_m_k": {"100 K": 0.288, "150 K": 0.431, "200 K": 0.536, "250 K": 0.614, "300 K": 0.671, "400 K": 0.746, "500 K": 0.79, "600 K": 0.818}, "notes_on_the_results": {"cautions": ["In cells 1, 3, 4, 5 and 6, halving or doubling the Gaussian changes the value at 100 K by 11 to 15%."]}}, "minimum_thermal_conductivity": {"method": "Cahill and Pohl's formula, for comparison, with the speeds of sound from Voigt's averages of VASP's r²SCAN+rVV10 elastic constants. For those a learned potential proposed how the ions follow a strain.", "known_error": "For 17 films, the value at 300 K was a median 0.75 of the measured one, and 0.55 to 1.5 for eight in ten. It told them apart no better than one constant does.", "longitudinal_and_transverse_speeds_km_per_s": [8.09, 4.79], "at_300_k_w_per_m_k": 1.6, "at_high_temperature_w_per_m_k": 2.3}, "thermodynamics": {"method": "Our harmonic sums over the same r²SCAN+rVV10 modes of our DFT code, at constant volume.", "known_error": "They weren't checked against measurements. They leave out anharmonicity, expansion, the glass transition and the configurational entropy.", "heat_capacity_j_per_g_k": {"100 K": 0.214, "150 K": 0.395, "200 K": 0.578, "250 K": 0.755, "300 K": 0.919, "400 K": 1.19, "500 K": 1.39, "600 K": 1.54}, "vibrational_entropy_at_300_k_j_per_k_and_mole_of_atoms": 7.18, "zero_point_energy_mev_per_atom": 191.0}, "vibrations": {"method": "Our sums over the same harmonic r²SCAN+rVV10 modes and Allen–Feldman diffusivities of our DFT code, with the cells pooled. A participation ratio is 1 where all atoms share a mode's energy equally.", "known_error": "They weren't checked against measurements. In four cells of various glasses, VASP's wavenumbers agreed within about 5 cm⁻¹ (root mean square). So small a cell describes the lowest band poorly, and overstates a localised mode's participation ratio.", "columns": ["per cent of the modes", "their mean diffusivity in mm²/s", "per cent of the conductivity at 300 K", "their mean participation ratio at Γ", "per cent of the infrared intensity at Γ, by the Born charges of cells 3, 4, 5 and 6"], "by_wavenumber_per_cm": {"0 to 200": [6.0, 0.862, 34.5, 0.25, 0.3], "200 to 400": [15.8, 0.467, 42.6, 0.31, 2.7], "400 to 600": [11.5, 0.258, 13.3, 0.26, 7.7], "600 to 800": [16.9, 0.147, 7.3, 0.26, 40.9], "800 to 1000": [15.0, 0.074, 2.1, 0.13, 29.7], "1000 to 1200": [10.7, 0.024, 0.3, 0.07, 8.0], "1200 to 1400": [7.4, 0.011, 0.0, 0.05, 1.4], "1400 to 1600": [3.6, 0.008, 0.0, 0.03, 1.6], "1600 to 1800": [0.1, 0.0, 0.0, 0.02, 0.0], "2000 to 2200": [0.3, 0.002, 0.0, 0.01, 0.8], "2600 to 2800": [0.1, 0.001, 0.0, 0.01, 0.9], "2800 to 3000": [4.0, 0.002, 0.0, 0.01, 3.1], "3000 to 3200": [8.5, 0.002, 0.0, 0.02, 2.7], "3200 to 3400": [0.2, 0.0, 0.0, 0.01, 0.0]}}, "dielectric_response": {"method": "Perturbation theory in r²SCAN+rVV10 by our DFT code, on a shifted 2×2×2 mesh, with the ions' part from the harmonic modes at Γ. One soft mode can dominate that part in a cell, so these are medians over cells 3, 4, 5 and 6.", "known_error": "These weren't checked against measurements, and defect levels in a quenched cell's gap can inflate them. In 16 cells the electronic constant was a median 7% above that of a method in VASP, and the static one 11%.", "electronic_dielectric_constant": 4.66, "static_dielectric_constant": 5.95, "mean_born_charges_e": {"C": -0.97, "H": -0.03, "Si": 2.23}}, "notes_on_the_results": {"remarks": ["The cells together hold free molecules, which a real film might lose: 1 CH4."]}, "run_times": ["r²SCAN+rVV10 relaxation, perturbation theory and Allen–Feldman sums in our DFT code, 2 runs (138 atoms): 666 to 697 s each on 16 vCPUs (AMD EPYC).", "r²SCAN+rVV10 relaxation, perturbation theory with a field and Allen–Feldman sums in our DFT code, 4 runs (138 to 140 atoms): 773 to 827 s each on 16 vCPUs (AMD EPYC)."]}